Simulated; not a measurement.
{"material": "amorphous SiO₂/largely crystalline HfO₂ with an oxide layer of 50% Sm and 50% Ti", "family": "dipole layers between amorphous silica and largely crystalline hafnia", "design": {"dopant": "Ti", "codopant": "Sm", "share": 50}, "added_cations_1e14_per_cm2": {"Sm": 3.63, "Ti": 3.63}, "method": "Learned potentials made this structure. NEP89 quenched the two films, and PET-MAD relaxed them, and then, with every mass set to 25 u, melted the middle of the stack at 5000 K, held it at 3200 K for 4.5 ps, cooled it to 1400 K in 9 ps and then to 100 K, and relaxed it. r²SCAN in our DFT code at 500 eV (PAW, Γ point, dipole correction) then relaxed it for up to 12 steps, towards 0.12 eV/Å. Atoms tagged 0 stayed where the potentials put them, and those tagged 2 moved as one body. The undoped stacks' and crystalline oxides' values were calculated beforehand in our DFT code, with the same PAW files. A threshold shift is the vacuum step of a blank, which is the same stack with a layer of HfO₂, less this stack's. The learned potential is poor for open 4f shells, so it melted Y in place of Sm, and only the DFT relaxation tells the two apart. There Sm is trivalent, with its 4f electrons held in the core, so their levels are left out of the gap.", "check_against_measurements": "This method missed its check: for six elements, differences between mean shifts were 0.32 V off, where 0.25 was allowed and predicting no change gives 0.44. That supports a large change's direction, and not its size. The other quantities are unchecked. No measured shift was compared for Sm. Measured with Ti alone, in other stacks: about +0.25 V for 1 nm of its oxide (Maeng et al., Applied Physics Letters 96, 082905, 2010).", "limits": "There is no silicon channel, gate metal or fixed charge, and the layer was put at the interface by hand. The potentials have no explicit long-range electrostatics. PET-MAD's energies favour large dipoles more than r²SCAN's do, so it probably exaggerates differences between layers. The slab's free faces can set its gap. The melt's height is fixed by an assumed volume for each oxide, which the added thickness mostly repeats.", "note": "This is one small glass. Its step scatters from glass to glass by 0.6 to 1.2 V, depending on the layer, so only the mean of many is a prediction. A state's shares are as our DFT code divides it among the atoms, and another division would give other shares.", "caution": "Some of these results are doubtful; see the notes after them.", "zero_of_the_shifts": "The blank only adds HfO₂ to HfO₂, which should shift nothing, yet its vacuum step lies 0.26 ± 0.05 V from that of the stack with no layer, for an unknown cause. So the zero of these shifts is unsure by about that much, and those from the blank were mostly more negative than the measured ones. This layer's mean shift is negative from the blank and positive from the stack with no layer, so the calculation doesn't show which way it moves a threshold.", "threshold_shift_of_all_cells_V": {"mean": -0.202, "standard_error": 0.065, "cells": 126, "mean_from_the_stack_with_no_layer": 0.062}, "r2SCAN": {"vacuum_step_hafnia_less_silica_eV": -0.462, "slab_gap_eV": 2.864, "highest_filled_state_shares": {"O": 0.95, "Si": 0.0, "Hf": 0.05, "Sm": 0.0, "Ti": 0.0}, "lowest_empty_state_shares": {"O": 0.2, "Si": 0.02, "Hf": 0.0, "Sm": 0.0, "Ti": 0.78}, "threshold_shift_V": -1.393, "largest_force_left_eV_per_angstrom": 0.078, "dopants": {"Sm": {"effective_coordination_number": 5.88, "oxygen_bond_angstrom": 2.362, "share_of_its_oxygens_on_Si": 0.39, "share_of_its_oxygens_on_Hf": 0.7}, "Ti": {"effective_coordination_number": 4.04, "oxygen_bond_angstrom": 1.842, "share_of_its_oxygens_on_Si": 0.71, "share_of_its_oxygens_on_Hf": 0.18}}, "Si_O_Si_bridges": 37, "oxygens_on_one_Si": 23, "O_O_bonds": 0}, "structure_from_the_learned_potentials": {"cell_angstrom": [10.5, 10.5, 29.0], "elements": "O O O O O O O O O O Si O O Si O Si O Si Si Si O O Si O Si Si O O O O O O O O O Si Si Si Si O O O O Si Si Si Si O O O O O O Si O Si Si Si O Si Si O O O Si O O O O O O O Hf O O Hf O O O Hf Hf O Hf O Hf Hf Hf Hf O Hf O O Hf O O O Hf Hf Hf O O O O O O O O O O O O Hf Hf O Hf Hf O O O Hf O O Hf O O O O O Hf O O O O O O Hf O O Hf O O O O Hf O O Sm O O Ti O O O Sm Ti O O O Sm Sm O O Ti O O Ti", "tags": "0000001010011001100101110011100000010111111100110101001010111010101111111112112222111122112121221122222111122212112212111111212121221221221122221111111111111111111111", "positions_angstrom": [[5.554, 1.892, 6.135], [6.562, 4.452, 5.626], [10.26, 9.547, 7.572], [0.335, 1.472, 8.691], [4.855, 10.169, 7.499], [3.696, 0.195, 5.158], [9.96, 3.21, 11.112], [0.95, 10.071, 5.245], [7.762, 3.679, 9.769], [6.982, 8.707, 7.6], [5.445, 3.518, 6.429], [2.215, 3.056, 15.757], [2.602, 2.921, 11.971], [2.313, 3.588, 6.062], [0.058, 5.784, 7.838], [3.448, 7.326, 9.469], [3.2, 4.475, 13.986], [0.138, 5.9, 6.223], [1.889, 1.726, 8.294], [1.107, 6.81, 16.888], [4.656, 7.613, 8.404], [2.252, 6.784, 8.557], [8.104, 7.587, 14.773], [4.828, 1.523, 11.23], [2.177, 0.62, 5.619], [10.296, 10.442, 8.9], [6.228, 1.833, 13.377], [5.214, 9.94, 12.776], [7.312, 0.402, 11.515], [8.821, 9.131, 5.541], [3.919, 3.954, 5.971], [5.776, 3.847, 8.019], [0.394, 7.495, 5.873], [2.238, 0.575, 7.227], [6.264, 9.827, 5.359], [5.45, 8.399, 13.257], [7.304, 8.705, 5.987], [3.223, 1.64, 11.143], [0.927, 6.068, 9.152], [4.132, 9.996, 15.774], [8.744, 10.476, 9.402], [6.195, 5.672, 9.908], [3.711, 6.21, 10.638], [2.494, 3.006, 13.921], [7.601, 5.665, 6.069], [6.919, 4.729, 8.823], [7.696, 9.764, 10.405], [3.357, 1.62, 14.062], [7.612, 5.646, 7.691], [5.608, 4.388, 12.598], [9.173, 5.46, 5.622], [8.428, 8.484, 11.105], [2.057, 3.175, 7.61], [10.387, 9.056, 6.029], [0.713, 9.821, 10.06], [5.102, 0.3, 6.015], [6.597, 3.415, 13.432], [5.566, 8.991, 8.365], [8.597, 5.646, 11.141], [1.846, 9.38, 11.1], [5.906, 0.788, 12.185], [7.103, 7.134, 5.532], [0.82, 3.045, 13.729], [1.957, 2.213, 5.196], [8.569, 4.014, 11.143], [1.336, 4.87, 5.712], [6.186, 9.429, 9.811], [8.049, 3.662, 12.69], [2.549, 0.272, 11.74], [1.336, 4.74, 9.986], [2.833, 1.719, 9.594], [5.776, 7.365, 12.089], [0.284, 2.028, 15.652], [6.555, 8.7, 16.92], [8.301, 6.703, 20.111], [1.32, 7.223, 22.309], [6.357, 6.18, 18.352], [8.915, 0.884, 15.727], [8.32, 5.857, 23.785], [10.07, 4.558, 23.414], [4.822, 1.974, 22.312], [4.822, 5.854, 23.781], [10.043, 2.177, 19.375], [8.953, 8.551, 15.702], [1.428, 10.122, 17.415], [10.096, 6.084, 19.631], [6.568, 9.806, 23.411], [6.573, 4.561, 23.412], [0.439, 1.745, 17.598], [6.288, 5.233, 16.599], [6.568, 8.334, 22.019], [7.274, 3.862, 17.794], [1.319, 1.972, 22.313], [4.614, 3.937, 16.722], [1.319, 8.663, 23.834], [8.318, 0.605, 23.789], [3.165, 5.025, 15.912], [8.491, 9.853, 17.16], [10.068, 9.808, 23.412], [3.071, 3.083, 22.028], [10.07, 3.084, 22.026], [8.317, 8.663, 23.831], [4.823, 3.414, 23.838], [7.568, 9.585, 19.088], [1.264, 0.247, 15.449], [5.067, 9.978, 19.504], [10.172, 9.636, 18.07], [4.816, 0.604, 23.784], [10.07, 8.334, 22.022], [3.07, 8.335, 22.022], [10.256, 6.656, 17.727], [8.319, 7.222, 22.307], [3.336, 0.658, 19.75], [3.061, 8.699, 10.246], [4.819, 7.222, 22.307], [3.071, 4.558, 23.414], [1.366, 1.734, 20.16], [1.321, 5.853, 23.782], [1.281, 6.997, 20.179], [6.642, 0.901, 19.409], [1.126, 5.849, 15.568], [2.952, 1.024, 17.846], [3.001, 7.503, 19.262], [2.39, 6.108, 17.732], [8.321, 3.415, 23.839], [8.086, 2.244, 20.275], [10.067, 5.805, 21.826], [4.915, 1.946, 20.106], [8.32, 1.971, 22.314], [4.73, 7.256, 20.191], [1.319, 3.412, 23.842], [3.062, 0.556, 21.827], [6.143, 1.284, 17.307], [3.07, 5.807, 21.828], [10.066, 0.556, 21.829], [6.076, 8.207, 18.914], [4.82, 8.662, 23.835], [6.567, 0.556, 21.828], [7.74, 2.365, 16.528], [4.741, 6.368, 15.858], [1.317, 0.603, 23.786], [6.572, 5.806, 21.824], [6.573, 3.085, 22.025], [3.068, 9.809, 23.412], [9.732, 4.162, 19.348], [6.711, 3.609, 15.05], [2.677, 9.894, 13.972], [1.374, 8.705, 12.458], [0.199, 7.086, 10.186], [9.544, 7.104, 11.605], [0.367, 5.472, 12.475], [9.042, 7.1, 13.518], [1.646, 8.291, 16.574], [9.864, 5.11, 14.43], [0.981, 4.042, 11.611], [8.47, 1.302, 18.176], [6.672, 8.309, 14.337], [4.118, 8.114, 14.107], [4.176, 1.715, 16.263], [7.208, 4.686, 19.852], [9.39, 3.484, 15.816], [4.292, 8.088, 17.77], [5.279, 5.779, 11.413], [7.805, 6.126, 15.467], [2.346, 9.387, 19.204], [4.916, 8.396, 16.067]]}, "structure_after_r2SCAN": {"cell_angstrom": [10.5, 10.5, 29.0], "elements": "O O O O O O O O O O Si O O Si O Si O Si Si Si O O Si O Si Si O O O O O O O O O Si Si Si Si O O O O Si Si Si Si O O O O O O Si O Si Si Si O Si Si O O O Si O O O O O O O Hf O O Hf O O O Hf Hf O Hf O Hf Hf Hf Hf O Hf O O Hf O O O Hf Hf Hf O O O O O O O O O O O O Hf Hf O Hf Hf O O O Hf O O Hf O O O O O Hf O O O O O O Hf O O Hf O O O O Hf O O Sm O O Ti O O O Sm Ti O O O Sm Sm O O Ti O O Ti", "tags": "0000001010011001100101110011100000010111111100110101001010111010101111111112112222111122112121221122222111122212112212111111212121221221221122221111111111111111111111", "positions_angstrom": [[5.554, 1.892, 6.135], [6.562, 4.452, 5.626], [10.26, 9.547, 7.572], [0.335, 1.472, 8.691], [4.855, 10.169, 7.499], [3.696, 0.195, 5.158], [9.993, 3.314, 11.125], [0.95, 10.071, 5.245], [7.798, 3.727, 9.776], [6.982, 8.707, 7.6], [5.445, 3.518, 6.429], [2.263, 3.212, 15.759], [2.604, 2.984, 11.937], [2.313, 3.588, 6.062], [0.058, 5.784, 7.838], [3.451, 7.355, 9.477], [3.249, 4.579, 13.964], [0.138, 5.9, 6.223], [1.889, 1.726, 8.294], [1.208, 6.961, 16.9], [4.656, 7.613, 8.404], [2.248, 6.847, 8.551], [8.155, 7.735, 14.763], [4.808, 1.563, 11.227], [2.177, 0.62, 5.619], [10.296, 10.442, 8.9], [6.222, 1.893, 13.373], [5.213, 9.998, 12.775], [7.296, 0.466, 11.488], [8.821, 9.131, 5.541], [3.919, 3.954, 5.971], [5.776, 3.847, 8.019], [0.394, 7.495, 5.873], [2.238, 0.575, 7.227], [6.264, 9.827, 5.359], [5.482, 8.462, 13.263], [7.304, 8.705, 5.987], [3.202, 1.677, 11.145], [0.93, 6.116, 9.135], [4.208, 10.07, 15.778], [8.742, 10.503, 9.386], [6.196, 5.684, 9.905], [3.719, 6.253, 10.652], [2.518, 3.12, 13.949], [7.601, 5.665, 6.069], [6.919, 4.729, 8.823], [7.687, 9.812, 10.395], [3.341, 1.713, 14.03], [7.612, 5.646, 7.691], [5.627, 4.448, 12.599], [9.173, 5.46, 5.622], [8.432, 8.552, 11.105], [2.057, 3.175, 7.61], [10.387, 9.056, 6.029], [0.721, 9.82, 10.037], [5.102, 0.3, 6.015], [6.612, 3.472, 13.431], [5.566, 8.991, 8.365], [8.597, 5.717, 11.209], [1.848, 9.401, 11.084], [5.897, 0.846, 12.181], [7.103, 7.134, 5.532], [0.851, 3.174, 13.741], [1.957, 2.213, 5.196], [8.585, 4.091, 11.16], [1.336, 4.87, 5.712], [6.186, 9.448, 9.802], [8.06, 3.688, 12.685], [2.51, 0.308, 11.734], [1.374, 4.793, 9.952], [2.838, 1.72, 9.585], [5.826, 7.43, 12.091], [0.345, 2.147, 15.695], [6.635, 8.82, 16.948], [8.388, 6.87, 20.13], [1.408, 7.373, 22.343], [6.425, 6.315, 18.352], [8.999, 1.005, 15.749], [8.408, 6.008, 23.818], [10.158, 4.708, 23.447], [4.91, 2.124, 22.346], [4.91, 6.005, 23.815], [10.13, 2.314, 19.409], [9.002, 8.686, 15.706], [1.502, 10.27, 17.486], [10.174, 6.238, 19.656], [6.656, 9.957, 23.445], [6.661, 4.712, 23.446], [0.533, 1.88, 17.635], [6.355, 5.364, 16.625], [6.657, 8.484, 22.053], [7.322, 3.979, 17.775], [1.407, 2.122, 22.347], [4.667, 4.109, 16.76], [1.407, 8.813, 23.868], [8.406, 0.755, 23.822], [3.243, 5.182, 15.897], [8.563, 9.987, 17.184], [10.156, 9.959, 23.446], [3.159, 3.234, 22.061], [10.158, 3.234, 22.059], [8.405, 8.814, 23.865], [4.912, 3.565, 23.872], [7.656, 9.716, 19.109], [1.318, 0.382, 15.525], [5.161, 10.112, 19.534], [10.241, 9.77, 18.099], [4.905, 0.755, 23.818], [10.158, 8.484, 22.056], [3.158, 8.486, 22.056], [10.359, 6.776, 17.736], [8.408, 7.372, 22.34], [3.433, 0.793, 19.789], [3.083, 8.739, 10.246], [4.907, 7.373, 22.341], [3.159, 4.708, 23.448], [1.458, 1.879, 20.185], [1.409, 6.004, 23.816], [1.363, 7.136, 20.203], [6.731, 1.022, 19.439], [1.24, 6.043, 15.548], [3.039, 1.16, 17.891], [3.088, 7.624, 19.298], [2.482, 6.246, 17.73], [8.409, 3.565, 23.872], [8.177, 2.371, 20.303], [10.155, 5.956, 21.86], [5.015, 2.091, 20.132], [8.408, 2.122, 22.347], [4.816, 7.4, 20.222], [1.408, 3.562, 23.875], [3.151, 0.707, 21.861], [6.258, 1.361, 17.332], [3.158, 5.957, 21.861], [10.154, 0.706, 21.862], [6.166, 8.332, 18.948], [4.908, 8.813, 23.869], [6.655, 0.707, 21.861], [7.814, 2.483, 16.543], [4.818, 6.495, 15.854], [1.405, 0.754, 23.82], [6.66, 5.957, 21.858], [6.661, 3.235, 22.058], [3.157, 9.96, 23.446], [9.806, 4.306, 19.381], [6.741, 3.679, 15.044], [2.64, 9.901, 14.001], [1.331, 8.686, 12.403], [0.167, 7.128, 10.133], [9.579, 7.195, 11.605], [0.431, 5.603, 12.414], [9.099, 7.276, 13.504], [1.735, 8.45, 16.591], [9.927, 5.242, 14.44], [1.022, 4.142, 11.593], [8.565, 1.447, 18.197], [6.725, 8.448, 14.324], [4.164, 8.148, 14.112], [4.274, 1.838, 16.24], [7.29, 4.746, 19.912], [9.456, 3.602, 15.891], [4.375, 8.196, 17.804], [5.3, 5.843, 11.424], [7.834, 6.265, 15.434], [2.446, 9.518, 19.243], [5.002, 8.496, 16.107]]}, "notes_on_the_results": {"known_limit": "Where our DFT code holds a lanthanide's 4f shell in the core, it uses pslibrary's PAW files with an added f projector. That projector was set by agreement with VASP, so a repeat in VASP isn't wholly independent. "}, "run_times": ["melt and quench of 2 cells with the learned potential PET-MAD, 64 runs (166 atoms): 2,433 to 7,972 s each on 4 vCPUs (AMD EPYC, Intel Xeon).", "r²SCAN relaxation in our DFT code, 128 runs (166 atoms): 126 to 1,040 s each on 16 vCPUs (AMD EPYC, Intel Xeon).", "HSE06 single point in our DFT code, 4 runs (166 atoms): 474 to 921 s each on 16 vCPUs (AMD EPYC)."]}